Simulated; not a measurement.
{"formula": "Ba3CrSn2O9", "space_group": "C2/m", "property": "band gap", "method": {"name": "HSE06, without phonons or spin–orbit coupling, but for the values that name the coupling", "program": "dft", "known_error": "In our tests on 44 magnetic insulators of 3d metals, HSE06 missed the measured gap, mostly an edge of absorption, by 0.7 eV on average, and was usually too wide."}, "notes": ["Whether the gap is direct is judged in the zone of the magnetic cell, which is twice as large as the crystal's primitive cell and folds its bands.", "That is with the moments along c, and is only an estimate, since a magnet's band edges may be other states in the two methods.", "The remaining notes are on the crystal's structure and ground state.", "r²SCAN+U can choose the wrong magnetic order, or give one to a crystal that really has none.", "With a U, an order of the d orbitals can distort a crystal far more than it really does."], "structure": {"cell": {"a": 9.989, "b": 5.724, "c": 7.039, "beta": 90.59}, "sites": [["Ba", "2a", 0, 0, 0], ["Ba", "4i", 0.3322, 0, 0.6633], ["Cr", "2c", 0, 0, 0.5], ["Sn", "4i", 0.3335, 0, 0.1722], ["O", "2b", 0, 0.5, 0], ["O", "4e", 0.25, 0.25, 0], ["O", "4i", 0.1665, 0, 0.3399], ["O", "8j", 0.0775, 0.2393, 0.6597]], "relaxed_in": "r²SCAN+U (U = 1 eV on Cr)", "starting_structure": "a calculated one, made by putting other elements into a structure from the Materials Project or the Crystallography Open Database and relaxing it with the learned potential PET-OMat"}, "values": {"band_gap_eV": 2.25, "gap_type": "indirect", "least_direct_gap_eV": 2.28, "band_gap_with_spin_orbit_eV": 2.25, "sizes_of_the_largest_moments_within_atomic_spheres_μB": {"Cr": 1.73}}, "ground_state": {"method": "r²SCAN+U", "program": "dft", "energy_above_hull_meV_per_atom": 55, "band_gap_eV": 0.71, "band_gap_with_spin_orbit_eV": 0.71, "magnetic_order": "antiferromagnetic"}, "notes_on_the_results": {"notes": ["Spin–orbit coupling doesn't change the gap in r²SCAN+U on this structure, and so is taken not to change HSE06's.", "The remaining notes are on the crystal's structure and ground state.", "The crystal's relaxation began in space group P-3m1 with 15 atoms in the primitive cell, and didn't keep that symmetry."]}, "run_times": {"this_property": ["HSE06 single point with band energies (30 atoms, 18 k-points, bands at 6 k-points, spin-polarised): 88 s on 16 vCPUs (AMD EPYC)."]}}